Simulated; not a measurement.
{"formula": "Sr2Pt3Sn", "space_group": "R-3m", "property": "band gap", "method": {"name": "HSE06, without phonons or spin–orbit coupling", "program": "dft", "known_error": "In our tests HSE06 closed several narrow gaps, of up to 0.3 eV, and an optical one of 0.75 eV. A zero can also be false where the real crystal has a lower symmetry."}, "structure": {"cell": {"a": 5.804, "c": 13.217}, "sites": [["Sr", "6c", 0, 0, 0.3769], ["Pt", "9d", 0.5, 0, 0.5], ["Sn", "3a", 0, 0, 0]], "relaxed_in": "r²SCAN", "starting_structure": "a calculated one from the Alexandria database"}, "values": {"band_gap_eV": 0.0, "band_gap_with_spin_orbit_eV": null}, "ground_state": {"method": "r²SCAN", "program": "dft", "energy_above_hull_meV_per_atom": 55, "band_gap_eV": 0.0, "band_gap_with_spin_orbit_eV": 0.0, "magnetic_order": "none"}, "notes_on_the_results": {"notes": ["HSE06 with spin–orbit coupling wasn't run, since so plain a metal would have no gap with it either."]}, "run_times": {"this_property": ["HSE06 single point with band energies (6 atoms, 5×5×5 k-mesh, bands at 8 k-points): 21 s on 16 vCPUs (AMD EPYC)."]}}